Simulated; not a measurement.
{"series": "Loss of OtBu from MMe3(OtBu) as a radical, in the gas", "what_changes": "the central atom, M", "about": "These values are gathered from the members' own records, and the series may have further members that aren't given here. A pair of members is compared in the methods that have both. The methods disagree on it if two put it in opposite orders, each by more than any stated margin, and it's otherwise too close to tell if one is within that margin. Signs are counted likewise. A percentage is null where the mean size is within the margin. Agreement between methods doesn't show that they're right.", "quantities": [{"quantity": "the reaction's enthalpy at 298 K, in kJ/mol", "methods_and_checks": ["Single points, in Gaussian bases, on PBE0-D3(BJ) structures, with shared vibrational and spin–orbit terms. CCSD(T) is in a triple-zeta basis, with MP2's correction to quadruple zeta. A member may never have been made. The check that follows covers only the members that are marked as within it. On 36 measured main-group bond enthalpies (nearly all to H, halogens or alkyls, and none of them to Ga or In), ωB97M-V is off by a mean of 10 kJ/mol (3.1%), and passes the marks that were set beforehand."], "members": [{"member": "SiMe3(OtBu)", "ωB97M-V": 497.3, "PBE0-D3(BJ)": 463.0, "r²SCAN-D4": 458.4, "ωB97M(2)": 496.4, "CCSD(T)": 497.5}, {"member": "GeMe3(OtBu)", "ωB97M-V": 389.3, "PBE0-D3(BJ)": 371.3, "r²SCAN-D4": 365.6, "ωB97M(2)": 399.5, "CCSD(T)": 402.1}, {"member": "SnMe3(OtBu)", "ωB97M-V": 348.3, "PBE0-D3(BJ)": 330.3, "r²SCAN-D4": 324.8, "ωB97M(2)": 356.8, "CCSD(T)": 359.5}], "agreement": {"margin": 4.0, "all methods": {"on_each_member's_sign": {"agree": 3, "disagree": 0}, "on_each_pair's_order": {"agree": 3, "disagree": 0}}, "PBE0-D3(BJ) against ωB97M-V": {"on_each_member's_sign": {"agree": 3, "disagree": 0}, "on_each_pair's_order": {"agree": 3, "disagree": 0}, "mean_difference": -23.4, "mean_absolute_difference_as_percent_of_the_mean_size": 5.7, "mean_absolute_difference_in_changes_between_members_as_percent_of_their_mean_size": 10.9}, "r²SCAN-D4 against ωB97M-V": {"on_each_member's_sign": {"agree": 3, "disagree": 0}, "on_each_pair's_order": {"agree": 3, "disagree": 0}, "mean_difference": -28.7, "mean_absolute_difference_as_percent_of_the_mean_size": 7.0, "mean_absolute_difference_in_changes_between_members_as_percent_of_their_mean_size": 10.3}, "ωB97M(2) against ωB97M-V": {"on_each_member's_sign": {"agree": 3, "disagree": 0}, "on_each_pair's_order": {"agree": 3, "disagree": 0}, "mean_difference": 5.93, "mean_absolute_difference_as_percent_of_the_mean_size": 1.6, "mean_absolute_difference_in_changes_between_members_as_percent_of_their_mean_size": 7.4}, "CCSD(T) against ωB97M-V": {"on_each_member's_sign": {"agree": 3, "disagree": 0}, "on_each_pair's_order": {"agree": 3, "disagree": 0}, "mean_difference": 8.07, "mean_absolute_difference_as_percent_of_the_mean_size": 2.0, "mean_absolute_difference_in_changes_between_members_as_percent_of_their_mean_size": 8.5}}}, {"quantity": "the length of the bond that breaks, in Å", "methods_and_checks": ["Relaxed in PBE0-D3(BJ), in the DFT code. On 33 measured gas-phase bond lengths, PBE0-D3(BJ) is off by a mean of 0.009 Å (0.5%), and passes the marks that were set beforehand."], "members": [{"member": "SiMe3(OtBu)", "PBE0-D3(BJ)": 1.648}, {"member": "GeMe3(OtBu)", "PBE0-D3(BJ)": 1.789}, {"member": "SnMe3(OtBu)", "PBE0-D3(BJ)": 1.983}]}]}